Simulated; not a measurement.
{"formula": "CaRu2GaC", "space_group": "Cmcm", "property": "orbital make-up of the electronic states", "method": {"name": "r²SCAN, with Löwdin's projections of the states", "program": "our DFT code", "known_error": "In our tests on 61 crystals, our DFT code and VASP agreed within 0.05 eV on a centre and 1 point on a share nine times in ten, but another choice of orbitals often changes a share by 10 to 60% of itself, and typically moves a centre by 0.1 eV, or by 0.3 for an early metal's d and 0.7 for a metal's p."}, "notes": ["Our DFT code projects the states on free atoms' orbitals, made orthogonal by Löwdin's method, and our own script averages over energy, so counts and shares are approximate.", "A shell's centre is the mean energy of the middle 80% of its filled states, over all its element's atoms, and its marks are the means around their 10% and 90% points. Its count includes its share of the bonds, so a formally empty shell has one too.", "Energies are from the Fermi level, and states are counted down to −12 eV, or −17 for Ga 4s, Ga 4p and C 2p. A shell may have gaps between its marks, so its centre is a mean and needn't be a level. Weight in a distant band can pull a mark far out, and the centre too.", "Densities of states are of both spins, and are converged to about 5%, except beside narrow peaks and in dips. Those at the Fermi level are averaged over about 0.1 eV, so beside a steep edge they take in its tail.", "The rest of the states lies in shells that aren't named, such as most elements' outer s, or in no orbital, as between the atoms. Most metals' empty p shells aren't projected on, so their neighbours' counts and shares take in part of that weight.", "The empty d shell of Ca is projected on for the shares, and not for the counts.", "The d shell of Ca is wide enough to take in part of the neighbours' states, so its weight at the Fermi level can be too high."], "values": {"filled_shells": {"Ru 4d": {"electrons_per_atom": 7.3, "centre_eV": -2.8, "lower_mark_eV": -5.4, "upper_mark_eV": -0.7}, "Ga 4s": {"electrons_per_atom": 1.2, "centre_eV": -7.24, "lower_mark_eV": -8.0, "upper_mark_eV": -3.6}, "Ga 4p": {"electrons_per_atom": 2.4, "centre_eV": -2.94, "lower_mark_eV": -4.8, "upper_mark_eV": -0.7}, "C 2p": {"electrons_per_atom": 3.1, "centre_eV": -4.2, "lower_mark_eV": -5.2, "upper_mark_eV": -1.7}}, "states_at_the_fermi_level_per_eV_per_atom": 0.64, "mean_states_per_eV_per_atom_in_ranges_from_the_fermi_level": {"−1.5 to 0 eV": 0.66, "−0.3 to 0 eV": 0.44, "0 to 0.3 eV": 0.69, "0 to 1.5 eV": 0.47}, "shares_at_the_fermi_level_percent": {"Ru 4d": 68, "Ga 4p": 11, "Ca 3d": 8, "C 2p": 5, "Ga 4s": 1, "the rest": 6}, "states_at_the_fermi_level_per_eV_per_atom_of_its_element": {"Ca 3d": 0.26, "Ru 4d": 1.09, "Ga 4s": 0.042, "Ga 4p": 0.35, "C 2p": 0.16}}, "structure": {"cell": {"a": 4.01, "b": 10.834, "c": 7.277}, "sites": [["Ca", "4c", 0, 0.4534, 0.25], ["Ru", "8f", 0, 0.1651, 0.0562], ["Ga", "4c", 0, 0.7257, 0.25], ["C", "4a", 0, 0, 0]], "relaxed_in": "r²SCAN", "starting_structure": "a calculated one from the Alexandria database"}, "ground_state": {"method": "r²SCAN", "program": "our DFT code", "energy_above_hull_meV_per_atom": 19, "magnetic_order": "none"}, "notes_on_the_results": {"notes": ["Within 1.5 eV of the Fermi level the density of states, per eV and atom and averaged over about 0.1 eV, is highest (0.94) at −1.05 eV. Within 1.5 eV of the Fermi level it is lowest (0.28) at the upper end of that range."]}, "run_times": {"this_property": ["Our DFT code, r²SCAN single point with density of states, 2 runs (10 atoms, 500 k-points, 2,916-point k-mesh for the density of states): 24 s each on 16 vCPUs (AMD EPYC).", "Of these, the runs added for the analysis of the shells (methods run: r²SCAN) used 6.4 vCPU-minutes.", "Of these, the runs added for the analysis of the Fermi level (methods run: r²SCAN) used 6.4 vCPU-minutes.", "A calculation may also rest on runs that weren't added for it."]}}